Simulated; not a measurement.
{"formula": "AgTaS3", "space_group": "Cmcm", "property": "point defect", "of": {"defect": "W on Ta's site"}, "method": {"name": "r²SCAN supercell at one k-point, searched from several starting structures in PBEsol, corrected for its size, and set against HSE06's band edges", "program": "VASP 6.6.1, with our DFT code for the band edges and the permittivity, and pydefect 0.10.1 for the correction", "known_error": "Twenty donors' levels were 0.15 eV from measured ones on average, but the seven deeper than 0.1 eV were 0.4 off and the worst 1.4; formation energies were 0.5 eV off for Schottky and Frenkel pairs, nearly all in halides, and a like calculation of neutral oxygen vacancies was 0.8 eV off; those tests had no host whose gap r²SCAN closes."}, "notes": ["Charges from +1 to −1 were calculated, in a supercell of 50 atoms whose images lie 10.3 Å apart. There, at one mean-value k-point, away from Γ, VASP relaxed eleven defect structures with PBEsol, and then, with r²SCAN, the best at each charge that the defect held. A relaxation stops, often at its first step in the second functional, once it is predicted to gain under 4 meV more in the first or 8 meV in the second, and that gain is counted. One that runs out of steps may have up to 50 meV left. The size correction (after Kumagai and Oba) uses a static permittivity of 12 to 20 by axis, from our DFT code's perturbation theory with r²SCAN. That functional gives this crystal next to no gap, so the permittivity is a rough one, from a coarse k-mesh that avoids the points of high symmetry, and with the response to a field in HSE06.", "Only the nearest neighbours are listed, so longer bonds may be left out.", "The values leave out spin–orbit coupling.", "The remaining notes are on the crystal's structure and ground state.", "A real form can lie above another if it is made at high pressure or temperature. DFT can also misrank two forms, as r²SCAN puts rutile above anatase, and hcp Co above bcc.", "r²SCAN puts Cu's and Ag's filled d levels too high, so such a compound's gap is typically 0.6 to 1.1 eV too narrow, and can close."], "caution": "Some of these results are doubtful; see the notes after them.", "values": {"host_band_gap_eV": 0.39, "stable_charges": [1, 0], "transition_levels": [{"charges": "+1/0", "above_valence_band_eV": 0.33, "below_conduction_band_eV": 0.06}], "formation_energy_with_fermi_level_at_valence_band_top_eV": {"+1": 1.21, "0": 1.53}, "formation_energy_with_fermi_level_in_mid_gap_eV": 1.4, "growth_for_these_energies": {"favours_the_defect": "most", "chemical_potentials_from_elements_at_0_K_eV": {"W": -2.35, "Ta": -3.23}, "in_equilibrium_with": ["solid TaS₃", "solid AgTa₄S₈ (structure by analogy)", "solid Ag₃TaS₄ (structure by analogy)", "solid WS₂ from the Materials Project"]}, "unpaired_electrons": {"+1": 0, "0": 1}}, "structure": {"cell": {"a": 3.387, "b": 14.139, "c": 7.781}, "sites": [["Ag", "4a", 0, 0, 0], ["Ta", "4c", 0, 0.2627, 0.25], ["S", "4c", 0, 0.8962, 0.25], ["S", "8f", 0, 0.3266, 0.5707]], "relaxed_in": "r²SCAN", "starting_structure": "a measured one from the Crystallography Open Database"}, "ground_state": {"method": "r²SCAN", "program": "our DFT code", "energy_above_hull_meV_per_atom": 11, "magnetic_order": "none"}, "notes_on_the_results": {"notes": ["Aligned by the mean electrostatic potential, HSE06's valence-band top lies 0.32 eV below r²SCAN's, and its conduction-band bottom 0.07 eV above r²SCAN's, whose gap is 0.00 eV with the supercell's settings. Since its bands meet or nearly do, r²SCAN's edges needn't be the same states as HSE06's, so whatever rests on them is rough. Unless it is said below, a deep level stays put while those edges move, so its depth changes by that edge's shift.", "At a charge of 0 the electron has a wide orbital made of the band's own states, so that electron's energy is counted from the conduction-band bottom, and moves with it from r²SCAN to HSE06.", "At a charge of +1, it has 8 S at 2.49 to 2.61 Å, where Ta had 8 S at 2.53 to 2.65 Å. At a charge of 0, with one unpaired electron and 66% of the atoms' spin on one W, it has 8 S at 2.48 to 2.60 Å, where Ta had 8 S at 2.53 to 2.65 Å.", "Where W has a partly filled d or f shell, its levels are less sure, since r²SCAN misplaces such a shell. At a charge of −1 the extra electrons spread widely from each of the search's usual starting structures that settled in PBEsol, whose conduction band lies too low. So four distorted starting structures were relaxed again at a k-point where that band lies 0.40 eV higher. None gave a settled structure with those electrons localised in the gap. A DX centre isn't ruled out.", "With the Fermi level at the valence-band top, the formation energy is 2.23 eV at a charge of −1. By these runs that charge is never stable, and in a larger cell the defect may not keep it.", "The remaining notes are on the crystal's structure and ground state.", "The crystal lies 11 meV per atom above another structure of this formula, one from our own calculations in space group P-1."]}, "run_times": {"this_property": ["Our DFT code, r²SCAN single point (10 atoms, 60 k-points): 10 s on 4 vCPUs (Intel Xeon).", "Our DFT code, HSE06 single point with band energies, 2 runs (10 atoms, 80 k-points): 31 s (bands at 1 k-point) and 58 s (bands at 6 k-points) on 16 vCPUs (AMD EPYC).", "Our DFT code, HSE06 single point (10 atoms, 80 k-points): 23 s on 16 vCPUs (AMD EPYC).", "Our DFT code, r²SCAN single point with band energies (10 atoms, 108 k-points, bands at 4 k-points): 14 s on 4 vCPUs (Intel Xeon).", "Our DFT code, r²SCAN DFPT permittivity and Born charges with their ground state, stopped by an error (10 atoms, 60 k-points): 3.4 min on 16 vCPUs (Intel Xeon).", "Our DFT code, HSE06 DFPT permittivity and Born charges with their ground state (10 atoms, 60 k-points): 7.6 min on 32 vCPUs (AMD EPYC).", "Our DFT code, r²SCAN DFPT Γ-point phonons with their ground state (10 atoms, 60 k-points): 8.9 min on 16 vCPUs (Intel Xeon).", "pydefect, finite-size charge corrections, 11 runs: 2 s each on 4 vCPUs, summing to 22 s.", "Its runs, timed or not, include those on the perfect crystal, and any on an element, but not those behind its hull of competing phases."]}}